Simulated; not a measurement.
{"step": "Co(tmeda)* → Co* + tmeda*", "covered_by": "Si*, 18 in the cell, or 16.1 a nm²", "abbreviations": {"tmeda": "tetramethylethylenediamine, C6H16N2"}, "face": "CoSi₂(111)", "about": "Part of a network of reactions for the thermal atomic layer deposition of CoSi2 on itself. The slab was cut from the crystal at rev-vdW-DF2's lattice (a = 5.349 Å), and is 10.7 Å thick, with its lowest 50% of atoms held and Si outermost. In rev-vdW-DF2 it had the lowest surface energy of 18 endings of 9 low-index faces that aren't polar, each in its smallest cell, at chemical potentials midway between those of the film's equilibria with its two neighbouring solids. In rev-vdW-DF2's tests of this slab with Cl, CO and an adatom, a finer k-mesh than the energies' moved an energy of adsorption by up to 0.02 eV (1.6%), a wider cell (where the site was the same) by 0.01 eV (1.2%), and more held layers by 0.09 eV (7.5%), where the percentages are of those energies' mean size.", "method": "Plane-wave PAW DFT in our DFT code. rev-vdW-DF2 made the structures and vibrations, from starts that learned potentials proposed, and r²SCAN+rVV10, optB88-vdW and RPBE are single points on those structures. optB88-vdW is close kin to rev-vdW-DF2, so their agreement shows little. RPBE has no dispersion, so it binds large fragments too weakly, to the slab and to each other. A star marks what is adsorbed. Energies are electronic, with no zero-point energy unless they say so. PET-MAD ran with D3 dispersion. The slab is Co36Si72, with its lowest 54 atoms held, in a cell of 1.12 nm² by 32.5 Å, with a dipole correction. Its k-mesh is 2×2 shifted for structures and 3×3 shifted for energies, which are extrapolated from a Gaussian smearing of 0.2 eV. Each energy had a search for lower electronic states. rev-vdW-DF2's also tested for a magnet, and the other methods have spin only where it found one. In a bond or a structure the slab's atoms are marked (s) and the layer's (l), and z is from the slab's highest atom under the layer alone. Atoms count as bonded within 1.22 times the sum of their covalent radii plus 0.1 Å, and hollows of different stacking aren't told apart. Wavenumbers are with the slab held still, so by the reduced mass the stretch of a bond to one of its atoms is too low, by up to about half where that atom is much the lighter. The layer is held still too, so the stretch of a heavy atom's bond to one of its light atoms can be several times too low. The layer serves as the surface. Its atoms stay near their places in the lowest arrangement found in which all touch the slab, and none of the slab's moves by over about 1.8 Å. Each energy is taken against that layer alone. Whatever the equation names is added to the whole layer. Whether such a layer would form, or last at a process's temperature, isn't tested here. Each reactant and product is at its lowest found, in a cell of its own with the whole layer.", "the_layer_alone_in_rev-vdW-DF2": {"copies_by_their_bonds": {"Si to 1 Si": 9, "Si to 1 Co and 3 Si": 9}, "contacts_of_bonding_length_between_copies": {"Si–Si": 27}}, "search": "The learned potential PET-MAD began 32 scans, and refined the lowest. DFT tried 3 of its lowest paths, and a lower one may exist. Moves between sites are taken to be faster than the step.", "known_errors": ["Against 15 barriers of small molecules on Ru, Rh, Ir and NiAl, derived from measurements (three are those of functionals that match molecular beams, one of them RPBE), the mean absolute error was 0.41 eV (46% of the mean size) in rev-vdW-DF2, 0.50 (55%) in r²SCAN+rVV10, 0.35 (39%) in optB88-vdW and 0.16 (18%) in RPBE. On average rev-vdW-DF2 put the 7 from the gas 0.56 eV (77%) too low, the 5 splittings on the surface 0.29 eV (31%) too low and the 3 recombinations 0.28 eV (22%) too high. In rev-vdW-DF2, 29 differences between them of over 0.2 eV (0.87 on average) were 58% off, and 86% had the right sign. So rev-vdW-DF2 missed our pass mark (0.2 eV and 25%, with differences under 50% off and 85% right in sign). RPBE met it. Trends between faces are barely tested. No measured case had a halogen, a precursor or a large ligand, or was on Mo or a silicide.", "In all 26 whole reactions that were checked against tabulated enthalpies (of metal halides, carbonyls and RuO₄), all four methods put the way from the gaseous precursor to the film too far uphill, by a mean 1.6 to 1.9 eV a molecule (47% to 57% of the mean size). Their spread doesn't show this error, and how it's shared among the steps is unknown.", "That check is of clean faces. Among spectators only two values were checked, water's binding among O on Ru and CO's barrier to burning among O on Rh (with 0.44 of a layer, against the measured 0.5), and the mean absolute error was 0.18 eV (20% of the mean size) in rev-vdW-DF2, 0.33 (37%) in r²SCAN+rVV10, 0.18 (21%) in optB88-vdW and 0.27 (30%) in RPBE. These are too few for a pass.", "A lower arrangement may exist. A fragment that is no step's reactant has seldom had such a start.", "Of 161 random states and tops on covered faces, a search twice as long from another seed found one lower by over 0.1 eV for 29 (18%), by 1.12 eV at most, and only a higher one for 25. It found one for 1 of the 2 that had none.", "In 14 random cases with no spin in the narrower cells, VASP's r²SCAN+rVV10 gave the saddles' heights over their two ends within 0.008 eV of this program's on average (1.0% of their mean size), and 0.04 eV at worst."], "outcome": "The top is a saddle that was converged on DFT's forces, with a negative curvature along its mode. DFT relaxations from its two sides gave the structures before and after it. Those could stop at 0.05 eV/Å, so either may be a shelf and no true minimum.", "top_above_the_reactants_eV": {"covered": {"rev-vdW-DF2": 1.13, "r²SCAN+rVV10": 1.4, "optB88-vdW": 1.06, "RPBE": 0.47, "range": "0.93 eV, 92% of their mean size (0.34 eV without RPBE)"}, "clean": {"rev-vdW-DF2": 0.61, "r²SCAN+rVV10": 0.47, "optB88-vdW": 0.6, "RPBE": 0.51}}, "top_above_the_products_eV": {"covered": {"rev-vdW-DF2": 0.49, "r²SCAN+rVV10": 0.76, "optB88-vdW": 0.31, "RPBE": -0.41, "range": "1.17 eV, 238% of their mean size (0.45 eV without RPBE)"}, "clean": {"rev-vdW-DF2": 0.48, "r²SCAN+rVV10": 0.54, "optB88-vdW": 0.44, "RPBE": 0.27}}, "reaction_energy_eV": {"covered": {"rev-vdW-DF2": 0.64, "r²SCAN+rVV10": 0.64, "optB88-vdW": 0.75, "RPBE": 0.88, "range": "0.24 eV, 33% of their mean size (0.11 eV without RPBE)", "signs": "agree"}, "clean": {"rev-vdW-DF2": 0.13, "r²SCAN+rVV10": -0.07, "optB88-vdW": 0.16, "RPBE": 0.24}}, "rise_of_the_top_from_the_clean_face_eV": {"rev-vdW-DF2": 1.18, "r²SCAN+rVV10": 1.59, "optB88-vdW": 1.1, "RPBE": 0.73, "range": "0.86 eV, 75% of their mean size (0.49 eV without RPBE)", "signs": "agree"}, "rates": {"about": "By transition-state theory, at kT/h over the highest in free energy of the top and the two sides, with no tunnelling, diffusion or count of equivalent paths. Where two fragments meet, a constant is per site, and is to be multiplied by both coverages. The adsorbate's atoms vibrate harmonically on a rigid slab, with imaginary modes and those under 50 cm⁻¹ raised to that, which understates the entropy of what is loosely bound. They leave out the layer's own vibrations and the entropy of its arrangements.", "°C": [200, 300, 400], "forward": {"rev-vdW-DF2_zero_point_change_to_the_top_eV": -0.1, "rev-vdW-DF2_prefactor_over_the_top_at_300_°C_per_s": "5.7e+14", "log10_rate_constant_per_s": {"rev-vdW-DF2": [3.8, 5.8, 7.2], "r²SCAN+rVV10": [0.9, 3.4, 5.1], "optB88-vdW": [4.5, 6.3, 7.5], "RPBE": [3.6, 5.3, 6.5], "range": [3.6, 2.9, 2.4], "range_without_RPBE": [3.6, 2.9, 2.4]}}, "backward": {"rev-vdW-DF2_zero_point_change_to_the_top_eV": -0.1, "rev-vdW-DF2_prefactor_over_the_top_at_300_°C_per_s": "6.1e+14", "log10_rate_constant_per_s": {"rev-vdW-DF2": [10.6, 11.4, 12.0], "r²SCAN+rVV10": [7.7, 9.0, 9.9], "optB88-vdW": [12.5, 12.9, 13.1], "RPBE": [13.0, 13.1, 13.1], "range": [5.3, 4.1, 3.2], "range_without_RPBE": [4.8, 3.9, 3.2]}}}, "in_rev-vdW-DF2": {"apart": {"Co(tmeda)*": "Co to 4 Si; N to 1 Si", "Co*": "Co to 6 Si", "tmeda*": "N to 1 Si (×2)"}, "along_the_path": {"before": {"eV_against_the_top_on_the_structures_mesh": -1.06, "parting_Co1–N17_Å": 2.06, "bonded": "Co to 4 Si"}, "top": {"eV_against_the_top_on_the_structures_mesh": 0.0, "parting_Co1–N17_Å": 3.14, "bonded": "Co to 4 Si"}, "after": {"eV_against_the_top_on_the_structures_mesh": -0.09, "parting_Co1–N17_Å": 3.52, "bonded": "Co to 4 Si"}}, "at_the_top": {"bonds_to_the_slab_Å": {"Co1–Si(l)": [2.09, 2.24, 2.24, 2.25]}, "own_bonds_Å": {"C2–N6": 1.46, "N6–C7": 1.46, "N6–C11": 1.46, "C11–C14": 1.53, "C14–N17": 1.47, "N17–C18": 1.46, "N17–C22": 1.46}, "bader_charge_e": -0.58, "bader_charges_e": {"Co1": -0.61, "C2": 0.33, "N6": -0.95, "C7": 0.34, "C11": 0.33, "C14": 0.33, "N17": -0.95, "C18": 0.32, "C22": 0.32}, "work_function_eV": {"the_layer_alone": 5.13, "with_it": 4.24}, "wavenumbers_cm-1": "58i 30 40 58 64 70 87 94 120 198 201 240 251 253 261 263 278 293 335 361 397 430 443 549 757 794 920 942 1008 1023 1029 1032 1059 1079 1082 1120 1130 1169 1172 1244 1248 1265 1286 1330 1355 1390 1391 1405 1411 1414 1422 1425 1428 1433 1434 1441 1443 1449 1454 2795 2803 2814 2830 2843 2857 2875 2947 2953 2960 2970 2977 3000 3002 3018 3034", "structure_Å": "Co1 0.00 0.00 3.38; C2 1.28 -5.07 6.11; H3 1.75 -5.78 6.82; H4 1.92 -5.00 5.22; H5 0.30 -5.50 5.79; N6 1.14 -3.77 6.75; C7 0.39 -3.88 7.99; H8 0.90 -4.57 8.67; H9 -0.65 -4.25 7.82; H10 0.32 -2.90 8.49; C11 0.56 -2.79 5.84; H12 -0.55 -2.91 5.77; H13 0.94 -2.98 4.82; C14 0.89 -1.34 6.20; H15 0.96 -1.24 7.31; H16 0.05 -0.69 5.88; N17 2.10 -0.83 5.56; C18 2.33 0.57 5.91; H19 2.54 0.69 6.99; H20 1.44 1.17 5.66; H21 3.18 0.96 5.34; C22 3.30 -1.63 5.84; H23 3.16 -2.67 5.51; H24 3.53 -1.65 6.92; H25 4.15 -1.20 5.30; Si(l) 1.83 -1.04 2.60; Si(l) -1.84 -1.07 2.68; Si(l) 0.01 2.13 2.68; Si(l) -0.01 0.01 1.30"}}, "notes": ["Where a top lies below the reactants or the products, the barrier is only the rise to the higher of those."], "run_times": ["a search for a fragment's layers with the learned potential PET-MAD (134 atoms): 4,875 s on 16 vCPUs (AMD EPYC).", "anneals by molecular dynamics, and relaxations with a learned potential, and not DFT (126 atoms): 145 s on one shared H100.", "relaxations with a learned potential, and not DFT (126 atoms): 2 s on one shared H100.", "rev-vdW-DF2 relaxation of a slab in our DFT code, 3 runs (126 atoms): 55 to 87 s each on 16 vCPUs (AMD EPYC).", "rev-vdW-DF2 single point on a slab in our DFT code, with a search for lower electronic states, 4 runs (126 to 151 atoms): 41 to 1,522 s each on 16 vCPUs (AMD EPYC, Intel Xeon).", "a search for a fragment's poses with the learned potential PET-MAD (151 atoms): 1,987 s on 16 vCPUs (Intel Xeon).", "a search for a step's saddles with the learned potential PET-MAD (151 atoms): 5,674 s on 16 vCPUs (Intel Xeon).", "rev-vdW-DF2 search for a saddle and its ends in our DFT code, with the learned potential PET-MAD choosing the steps (151 atoms): 5,988 s on 16 vCPUs (AMD EPYC).", "r²SCAN+rVV10 single point on a slab in our DFT code, with a search for lower electronic states, 2 runs (126 to 151 atoms): 258 to 1,049 s each on 16 vCPUs (AMD EPYC, Intel Xeon).", "optB88-vdW single point on a slab in our DFT code, with a search for lower electronic states, 2 runs (126 to 151 atoms): 76 to 83 s each on 16 vCPUs (AMD EPYC).", "RPBE single point on a slab in our DFT code, with a search for lower electronic states, 2 runs (126 to 151 atoms): 68 to 106 s each on 16 vCPUs (AMD EPYC, Intel Xeon).", "rev-vdW-DF2 force constants of an adsorbate by finite differences in our DFT code, 5 runs (151 atoms): 536 to 1,821 s each on 16 vCPUs (AMD EPYC, Intel Xeon)."]}